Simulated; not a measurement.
{"formula": "CaAu2", "space_group": "P6/mmm", "property": "Bader charges", "method": {"name": "r²SCAN, with Bader's analysis of the density", "program": "our DFT code", "known_error": "In our tests on over 100 crystals, our DFT code's and VASP's mean charges of an element differed by 0.01 e in the median, and by about 0.3 e at most, in perchlorates, where our DFT code's match a calculation with all the electrons."}, "notes": ["A Bader charge is not an oxidation state: in a salt it's usually smaller, and in an alloy it also counts how the atoms share the space.", "Our own script averages the atoms' charges, and gives any maximum of the density on a bond between two like atoms of a non-metal or metalloid to those atoms.", "Electrons between the atoms, as in an electride, count as an atom's unless the density has a maximum there.", "The values leave out spin–orbit coupling."], "structure": {"cell": {"a": 4.694, "c": 3.551}, "sites": [["Ca", "1a", 0, 0, 0], ["Au", "2d", "1/3", "2/3", 0.5]], "relaxed_in": "r²SCAN", "starting_structure": "a calculated one from the Alexandria database"}, "values": {"mean_charges_e": {"Ca": 1.47, "Au": -0.73}, "mean_basin_volumes_Å3": {"Ca": 13.7, "Au": 27.0}}, "ground_state": {"method": "r²SCAN", "program": "our DFT code", "energy_above_hull_meV_per_atom": 17, "magnetic_order": "none"}, "notes_on_the_results": {"notes": ["The remaining notes are on the crystal's structure and ground state.", "The crystal lies 17 meV per atom above another structure of this formula, a measured one (COD 1510368) in space group Imma."]}, "run_times": {"this_property": ["Our DFT code, r²SCAN single point with Bader charges (3 atoms, 3,724 k-points): 23 s on 4 vCPUs (Intel Xeon)."]}}